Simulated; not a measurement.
{"formula": "BiSbTe3", "space_group": "R3m", "property": "infrared spectrum", "method": {"name": "r²SCAN+rVV10, from the harmonic vibrations at Γ and the Born charges, with the response to a field in r²SCAN", "program": "dft", "known_error": "In our tests of r²SCAN on 200 measured infrared and Raman lines of 41 crystals, half of the frequencies were within 1.6% and nine in ten within 7%, soft ones worst, but no intensity was compared with a measurement."}, "notes": ["By symmetry, the optical modes are 4A1 + 4E, seen in both Raman and infrared spectra.", "The lines are at their harmonic, transverse frequencies. Stability away from Γ wasn't calculated. Intensities are areas, averaged over directions and for a mole of the formula as it's written. A relative one has the largest as 100. Brackets give the direction of the field that is absorbed. Only the main shares of the kinetic energy are given. A line with no motion named may still stretch bonds.", "r²SCAN can greatly overstate the polar distortion of a salt of Pb or Bi, and the frequencies and the static permittivity may then be well off.", "The remaining notes are on the crystal's structure and ground state.", "Without spin–orbit coupling, the gap in r²SCAN+rVV10 of a compound of Pb, Bi or Po can be far wider than the real one, as it is in PbTe and Bi₂Te₃.", "With spin–orbit coupling a gap in r²SCAN+rVV10 is usually too narrow, so it needn't be nearer the real one than the gap without."], "caution": "Some of these results are doubtful; see the notes after them.", "structure": {"cell": {"a": 4.338, "c": 31.257}, "sites": [["Bi", "3a", 0, 0, 0], ["Sb", "3a", 0, 0, 0.2046], ["Te", "3a", 0, 0, 0.3893], ["Te", "3a", 0, 0, 0.6006], ["Te", "3a", 0, 0, 0.8181]], "relaxed_in": "r²SCAN+rVV10", "starting_structure": "a calculated one from the Materials Project"}, "values": {"infrared_active_lines": 8, "strongest_line_cm-1": 64, "its_intensity_km_per_mol": 3024, "total_intensity_km_per_mol": 3376, "highest_polar_longitudinal_frequency_cm-1": 166, "lines": [{"frequency_cm-1": 42, "symmetry": "E (⊥ c)", "relative_intensity": 0, "raman_active": true, "kinetic_energy": "Te 36%, Bi 36%, Sb 29%"}, {"frequency_cm-1": 64, "symmetry": "E (⊥ c)", "relative_intensity": 100, "raman_active": true, "kinetic_energy": "Te 47%, Sb 34%, Bi 19%", "motion": "stretches Sb–Te and Bi–Te"}, {"frequency_cm-1": 66, "symmetry": "A1 (∥ c)", "relative_intensity": 0, "raman_active": true, "kinetic_energy": "Te 56%, Bi 24%, Sb 20%"}, {"frequency_cm-1": 102, "symmetry": "E (⊥ c)", "relative_intensity": 1, "raman_active": true, "kinetic_energy": "Te 98%"}, {"frequency_cm-1": 111, "symmetry": "A1 (∥ c)", "relative_intensity": 4, "raman_active": true, "kinetic_energy": "Te 96%", "motion": "stretches Bi–Te and Sb–Te"}, {"frequency_cm-1": 111, "symmetry": "E (⊥ c)", "relative_intensity": 1, "raman_active": true, "kinetic_energy": "Te 66%, Sb 19%", "motion": "stretches Sb–Te and Bi–Te"}, {"frequency_cm-1": 141, "symmetry": "A1 (∥ c)", "relative_intensity": 4, "raman_active": true, "kinetic_energy": "Te 56%, Bi 40%", "motion": "stretches Bi–Te"}, {"frequency_cm-1": 164, "symmetry": "A1 (∥ c)", "relative_intensity": 1, "raman_active": true, "kinetic_energy": "Sb 57%, Te 39%", "motion": "stretches Sb–Te"}]}, "ground_state": {"method": "r²SCAN+rVV10", "program": "dft", "energy_above_hull_meV_per_atom": 2, "magnetic_order": "none"}, "notes_on_the_results": {"notes": ["The Born charges, as means over directions and each element's atoms, are 6.27 for Bi, 6.66 for Sb and −4.31 for Te.", "Spin–orbit coupling closes the gap in r²SCAN+rVV10, so these values, which leave it out, may be far off."]}, "run_times": {"this_property": ["r²SCAN+rVV10 finite-difference Γ-point phonons with their ground state (5 atoms, 338 k-points): 1.7 min on 16 vCPUs (AMD EPYC).", "r²SCAN DFPT permittivity and Born charges with their ground state (5 atoms, 338 k-points, 2,704-point k-mesh for the field's response in a reduced basis): 20 min on 16 vCPUs (AMD EPYC).", "Together these used 5.7 vCPU-hours."]}}